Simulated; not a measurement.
{"formula": "Mg2Ti3O8", "space_group": "P6_3mc", "property": "point defect", "of": {"defect": "interstitial Mg"}, "method": {"name": "r²SCAN supercell at one k-point, searched from several starting structures in PBEsol, corrected for its size, and set against HSE06's band edges", "program": "VASP 6.6.1, with our DFT code for the band edges and the permittivity, and pydefect 0.10.1 for the correction"}, "notes": ["Charges from +2 to 0 were calculated, in a supercell of 78 atoms whose images lie 10.2 Å apart. There, at one mean-value k-point, away from Γ, VASP relaxed six defect structures with PBEsol, and then, with r²SCAN, the best at each charge that the defect held. A relaxation stops, often at its first step in the second functional, once it is predicted to gain under 4 meV more in the first or 8 meV in the second, and that gain is counted. One that runs out of steps may have up to 50 meV left. The size correction (after Kumagai and Oba) uses a static permittivity of 8 to 83 by axis.", "Only its likeliest places were calculated, so a lower one may have been missed. Only the nearest neighbours are listed, so longer bonds may be left out. In such a compound of Ti, HSE06's gap may be too wide as well as too narrow, and the levels' depths err with it. The edges' error also passes into the formation energies of charged states, and of those with a shallow or localised carrier.", "The remaining notes are on the crystal's structure and ground state.", "In a wide-gap oxide of Ti, V, Nb, Ta, Mo or W, the gap in r²SCAN is typically 0 to 15% below the measured edge of absorption, by our tests."], "caution": "Some of these results are doubtful; see the notes after them.", "values": {"host_band_gap_eV": 4.39, "stable_charges": [2, 1, 0], "further_charges_may_be_stable": true, "transition_levels": [{"charges": "+2/+1", "above_valence_band_eV": null, "below_conduction_band_eV": null}, {"charges": "+1/0", "above_valence_band_eV": null, "below_conduction_band_eV": null}], "formation_energy_with_fermi_level_at_valence_band_top_eV": {"+2": -6.79, "+1": null, "0": null}, "formation_energy_with_fermi_level_in_mid_gap_eV": -2.39, "growth_for_these_energies": {"favours_the_defect": "most", "chemical_potentials_from_elements_at_0_K_eV": {"Mg": -2.37}, "in_equilibrium_with": ["the phases into which the crystal would decompose, in its place", "solid MgTi₂O₅ from the Materials Project", "solid MgTiO₃ from the Materials Project", "solid Mg₁₁Ti₂₅O₆₀ from the Materials Project"]}, "opposite_growth": {"chemical_potentials_from_elements_at_0_K_eV": {"Mg": -5.11}, "in_equilibrium_with": ["the phases into which the crystal would decompose, in its place", "O₂ gas at 1000 K and 1 bar", "solid MgTi₂O₅ from the Materials Project", "solid MgTiO₃ from the Materials Project"], "adds_to_formation_energy_eV": 2.74}, "unpaired_electrons": {"+2": 0, "+1": 1}}, "structure": {"cell": {"a": 5.915, "c": 9.341}, "sites": [["Mg", "2b", "1/3", "2/3", 0], ["Mg", "2b", "1/3", "2/3", 0.3931], ["Ti", "6c", 0.1628, 0.8372, 0.6726], ["O", "2a", 0, 0, 0.0649], ["O", "2b", "1/3", "2/3", 0.7856], ["O", "6c", 0.1634, 0.8366, 0.2713], ["O", "6c", 0.4811, 0.5189, 0.5503]], "relaxed_in": "r²SCAN", "starting_structure": "a calculated one from the Materials Project"}, "ground_state": {"method": "r²SCAN", "program": "our DFT code", "energy_above_hull_meV_per_atom": 48, "magnetic_order": "none"}, "notes_on_the_results": {"notes": ["Aligned by the mean electrostatic potential, HSE06's valence-band top lies 0.69 eV below r²SCAN's, and its conduction-band bottom 0.55 eV above r²SCAN's, whose gap is 3.15 eV with the supercell's settings. Unless it is said below, a deep level stays put while those edges move, so its depth changes by that edge's shift.", "It isn't known whether the defect can turn negative.", "At a charge of +2, it has 4 O at 1.81 to 1.94 Å. At a charge of +1 the defect has the localised electron. 44% of its orbital is on one Ti, with 30% in all on two more Ti nearby. The first Ti's 6 bonds to O, of 1.87 to 2.08 Å, lengthen by between 0.00 and 0.06 Å.", "These energies put the crystal 48 meV per atom above its competing phases of other formulas, so it is taken as level with them, which narrows the chemical potentials' range or fixes them. From its element at 0 K, whatever else that would form, it costs 2.36 eV less.", "The following capture's numbers are only for information, and aren't settled, since the energy of one of its two charges isn't. At a charge of +1 the defect can capture a hole from the valence-band top, which frees 3.76 eV. The atoms then move, by 1.0 amu^½ Å in mass-weighted distance, and give 0.80 eV to phonons, so the emission peaks at 2.97 eV. Of that relaxation, 0.47 eV is the correction for the cell's size, mostly for the ions' polarisation beyond it. The motion and its forces are only those within the cell. By the forces that set off that motion, the phonons' mean energy is 75 meV, and so the Huang–Rhys factor is 11. That makes the band 0.58 eV wide at half its height in the cold, and 0.61 eV at 300 K. The two states' parabolas cross 2.8 eV up, which is the classical barrier to capture without light. Any error in HSE06's gap passes into these energies.", "An electron traps itself beside it by 0.63 eV, and in the perfect crystal by 0.52 eV, so the defect hardly binds it, and the energy and levels at a charge of +1 aren't counted.", "These numbers aren't settled, and are only for information. With the Fermi level at the valence-band top, the formation energy came out at −3.02 eV at a charge of +1 and 1.34 eV or less at 0. A bound isn't a run's energy, but that of the next charge with a weakly bound carrier added. A localised carrier's energy is from an orbital of the distorted cell without it, and moves with its band edge from r²SCAN to HSE06. Counted from the valence-band top, the runs put the level (+2/+1) at 3.76 eV.", "O₂ is taken as no richer than at 1000 K and 1 bar, and all else is at 0 K. With the Fermi level less than 3.39 eV above the valence-band top its energy is below zero, so it would form until it had pushed the Fermi level back.", "The remaining notes are on the crystal's structure and ground state.", "Learned potentials relaxed some other structures of this formula and put them higher, and DFT didn't calculate them, so one may still be lower."], "on_the_method": {"known_error": "This sort of defect wasn't checked systematically, but donors' levels deeper than 0.1 eV were 0.4 eV from measured ones on average, and anion vacancies' 0.6 eV; formation energies were 0.5 eV off for Schottky and Frenkel pairs, nearly all in halides, and a like calculation of neutral oxygen vacancies was 0.8 eV off."}}, "run_times": {"this_property": ["Our DFT code, r²SCAN single point (26 atoms, 48 k-points): 7 s on 4 vCPUs (Intel Xeon 6975P-C).", "Our DFT code, HSE06 single point with band energies (26 atoms, 32 k-points, bands at 1 k-point): 62 s on 16 vCPUs (AMD EPYC).", "Our DFT code, r²SCAN single point with band energies (26 atoms, 75 k-points, bands at 4 k-points): 15 s on 4 vCPUs (Intel Xeon 6975P-C).", "Our DFT code, r²SCAN DFPT Γ-point phonons, permittivity and Born charges with their ground state (26 atoms, 48 k-points, further k-points of its own for the field's response): 72 s on 16 vCPUs (AMD EPYC).", "pydefect, finite-size charge corrections, 12 runs: 2 to 4 s each on 4 vCPUs, summing to 32 s.", "Its runs, timed or not, include those on the perfect crystal, and any on an element, but not those behind its hull of competing phases."]}}